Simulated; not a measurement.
{"formula": "RbPb2LaBr8", "space_group": "P2/m", "property": "band gap", "method": {"name": "HSE06, without phonons or spin–orbit coupling, but for the values that name the coupling", "program": "dft", "known_error": "In our tests on ten halides of Tl or Pb, HSE06 without spin–orbit coupling missed the measured gap by 0.3 eV on average, either way."}, "notes": ["The change that spin–orbit coupling makes to the gap is from HSE06 made self-consistent with it.", "If this is a halide perovskite, its gap with the coupling is far too narrow: in our tests by 0.5 eV with germanium, and in static cubic cells by 1.1 to 2.1 with tin and 1.5 with lead.", "Coordinates of k are in the reciprocal axes of the conventional cell."], "structure": {"cell": {"a": 6.908, "b": 9.278, "c": 7.14, "beta": 90.64}, "sites": [["Rb", "1a", 0, 0, 0], ["Pb", "2l", 0.5, 0.2459, 0.5], ["La", "1b", 0, 0.5, 0], ["Br", "2m", 0.2571, 0, 0.6139], ["Br", "2n", 0.2387, 0.5, 0.6548], ["Br", "4o", 0.2619, 0.2773, 0.1456]], "relaxed_in": "r²SCAN+rVV10", "starting_structure": "a calculated one from the Alexandria database"}, "values": {"band_gap_eV": 3.82, "gap_type": "direct", "valence_top_at": "zone-boundary point k = (0.5, 0, 0)", "conduction_bottom_at": "zone-boundary point k = (0.5, 0, 0)", "least_direct_gap_eV": 3.82, "band_gap_with_spin_orbit_eV": 3.25, "least_direct_gap_with_spin_orbit_eV": 3.25}, "ground_state": {"method": "r²SCAN+rVV10", "program": "dft", "energy_above_hull_meV_per_atom": 95, "band_gap_eV": 3.32, "band_gap_with_spin_orbit_eV": 2.77, "magnetic_order": "none"}, "run_times": {"this_property": ["HSE06 single point with band energies, 2 runs (12 atoms): 15 s (8 k-points, bands at 1 k-point) and 18 s (12 k-points, bands at 7 k-points) on 16 vCPUs (Intel Xeon).", "HSE06+SOC single point with band energies (12 atoms, 8 k-points, bands at 1 k-point): 50 s on 16 vCPUs (Intel Xeon).", "Together these used 22 vCPU-minutes."]}}